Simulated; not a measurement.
{"formula": "CuAsTeSe", "space_group": "R3m", "property": "effective masses", "method": {"name": "r²SCAN+rVV10 without spin–orbit coupling or phonons, as the bare bands' conductivity masses, averaged over each edge's carriers at 300 K", "program": "The DFT code and BoltzTraP2 26.3.1", "known_error": "In our tests against HSE06 with spin–orbit coupling, r²SCAN's mean masses were 8% off for the electrons of 12 semiconductors and 13% off for the holes of nine, which were mostly too light."}, "notes": ["A carrier's mass is the harmonic mean over directions.", "The distance to the next band is the least at one k-point, among the states within 0.1 eV of the edge.", "Spin–orbit coupling on its heavy atoms can change the masses markedly.", "Spin–orbit coupling splits a degenerate valence top, and can make the holes' density-of-states mass lighter.", "Coordinates of k are in the reciprocal axes of the conventional cell.", "The remaining notes are on the crystal's structure and ground state.", "The ground state's two gaps alone don't show whether spin–orbit coupling has inverted the bands.", "r²SCAN+rVV10 puts Cu's and Ag's filled d levels too high, so such a compound's gap is typically 0.6 to 1.1 eV too narrow, and can close.", "With spin–orbit coupling a gap in r²SCAN+rVV10 is usually too narrow, unless the bands are inverted, so it needn't be nearer the real one than the gap without."], "caution": "Some of these results are doubtful; see the notes after them.", "structure": {"cell": {"a": 4.427, "c": 17.945}, "sites": [["Cu", "3a", 0, 0, 0], ["As", "3a", 0, 0, 0.4926], ["Te", "3a", 0, 0, 0.6366], ["Se", "3a", 0, 0, 0.1348]], "relaxed_in": "r²SCAN+rVV10", "starting_structure": "a calculated one from the Alexandria database"}, "values": {"electron_mass_mₑ": 0.42, "electron_masses_by_direction_mₑ": {"in the ab plane": 0.37, "along c": 0.6}, "electron_density_of_states_mass_mₑ": 1.8, "effective_density_of_conduction_states_at_300_K_per_cm3": 6.3e+19, "conduction_bottom_at": "near k = (0.2, 0.2, 1.47)", "distance_to_the_next_conduction_band_eV": 0.97, "hole_mass_mₑ": 0.4, "hole_masses_by_direction_mₑ": {"in the ab plane": 0.35, "along c": 0.56}, "hole_density_of_states_mass_mₑ": 1.5, "effective_density_of_valence_states_at_300_K_per_cm3": 4.5e+19, "valence_top_at": "Γ", "distance_to_the_next_valence_band_eV": 0.0}, "ground_state": {"method": "r²SCAN+rVV10", "program": "dft", "energy_above_hull_meV_per_atom": 138, "magnetic_order": "none"}, "notes_on_the_results": {"notes": ["Two bands meet at the valence top, to within 5 meV.", "HSE06 puts the valence top near k = (0.33, 0.33, 0), so the holes' masses may differ from these."]}, "run_times": {"this_property": ["r²SCAN+rVV10 single point with band energies, 6 runs (4 atoms, 245 k-points): from 11 s (bands at 2 k-points) to 47 s (bands at 320 k-points) on 4 vCPUs (Intel Xeon), summing to 3.0 min.", "BoltzTraP2, band interpolation and Boltzmann transport (4 atoms, 5 bands, 579 irreducible k-points): 9 s on 4 vCPUs (AMD EPYC).", "Together these used 13 vCPU-minutes."]}}